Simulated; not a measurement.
{"formula": "Ba2MgZn4Al3", "space_group": "P-4m2", "property": "magnetic moments under pressure", "method": {"name": "r²SCAN, from cells of slightly less and more volume with the shape and atoms relaxed, at 0 K", "program": "dft", "known_error": "In our tests of r²SCAN on three strongly magnetic metals, the net moment's fall with pressure was within 12% of the measured one in two of them, but three times too small in YFe₂, and in 29 crystals whose d ln m/d ln V was 1 or more, another meta-GGA found no magnetic order in half, and typically differed by a factor of two in the rest."}, "caution": "The crystal's structure or ground state is in some doubt; see the notes after the results.", "structure": {"cell": {"a": 4.594, "c": 11.028}, "sites": [["Ba", "2g", 0, 0.5, 0.2592], ["Mg", "1a", 0, 0, 0], ["Zn", "1c", 0.5, 0.5, 0.5], ["Zn", "1d", 0, 0, 0.5], ["Zn", "2g", 0, 0.5, 0.8654], ["Al", "1b", 0.5, 0.5, 0], ["Al", "2g", 0, 0.5, 0.6213]], "relaxed_in": "r²SCAN", "starting_structure": "a calculated one from the Alexandria database"}, "values": {"log_moment_slope_with_log_volume": -0.64, "hydrostatic_bulk_modulus_GPa": 48.0}, "ground_state": {"method": "r²SCAN", "program": "dft", "energy_above_hull_meV_per_atom": 35, "magnetic_order": "ferromagnetic", "kind_of_order_is_decided_in_this_method": false}, "notes_on_the_results": {"notes": ["With 2% less and more volume (steps of 0.02 in ln V), and the shape and atoms relaxed, in the same magnetic order, the pressure changes by +1.00 and −0.92 GPa, which is a bulk modulus of 48.0 GPa. Each 1% of volume changes a by 0.32% and c by 0.36%.", "The integral of the spin density's size, which is 0.05 μB per atom, changes by +1.25% when squeezed and by −1.32% when stretched, so d ln m/d ln V is −0.64. The net moment changes by +0.005 and −0.005 μB per formula unit.", "The remaining notes are on the crystal's structure and ground state.", "The magnetic order is undecided, since no order with opposed spins was tried. DFT often gives a metal weak moments that the real one lacks, so this one's may not be real."]}, "run_times": {"this_property": ["r²SCAN relaxation in a fixed cell, 7 runs (10 atoms, 384 k-points, spin-polarised): from 11 s (1 step) to 46 s (3 steps) on 16 vCPUs, summing to 3.1 min."]}}